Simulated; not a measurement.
{"formula": "LiSrTeI", "space_group": "R-3m", "property": "relaxed structure and formation energy", "method": {"name": "r²SCAN+rVV10", "program": "our DFT code", "known_error": "On layered crystals in our tests, it missed measured formation enthalpies by 0.08 eV per atom and volumes by 1.9% on average. Its competing phases and elements may have used any of our builds. Put on one zero, their energies agreed within 0.13 meV per atom in nine of ten, but about one magnetic run in fifty ended in another state."}, "notes": ["A learned potential took the relaxation's first steps, and DFT finished it. No distortion of lower symmetry was looked for, except any that an order of spins or orbitals brings, so the crystal may be unstable against one.", "The values with spin–orbit coupling rest on a further run, with no atom moved. All the others leave it out. In our tests on six compounds, our DFT code and VASP differed by 0.01 eV per atom on average in the coupling's effect on the formation energy.", "The hull is built from a list of measured and predicted phases of these elements, in the same method. Most of those were relaxed by a learned potential and then loosely by DFT, which in a few left the potential's cell as it was.", "Our list of phases has no other structure of this formula, so none was compared.", "The gap in r²SCAN+rVV10 is typically 20 to 30% too narrow, by our tests.", "With spin–orbit coupling a gap in r²SCAN+rVV10 is usually too narrow, so it needn't be nearer the real one than the gap without."], "values": {"formation_energy_eV_per_atom": -1.672, "energy_above_hull_meV_per_atom": 31, "cohesive_energy_eV_per_atom": 3.55, "band_gap_eV": 3.16, "gap_is_direct": false, "least_direct_gap_eV": 3.66, "density_g_per_cm3": 4.18, "volume_Å3_per_atom": 34.69, "magnetic_order": "none", "formation_energy_with_spin_orbit_eV_per_atom": -1.66, "band_gap_with_spin_orbit_eV": 2.9, "least_direct_gap_with_spin_orbit_eV": 3.53, "dimensions_of_bonding": 2, "is_polar": false, "nearest_neighbours_Å": {"Li–Te": 2.8, "Sr–I": 3.26}, "neighbours": {"Li": "4 Te (1 at 2.80 and 3 at 2.85 Å) [LiTe₄ tetrahedron]", "Sr": "3 I at 3.26 Å and 3 Te at 3.33 Å [SrI₃Te₃ octahedron]", "Te": "4 Li (1 at 2.80 and 3 at 2.85 Å) and 3 Sr at 3.33 Å", "I": "3 Sr at 3.26 Å"}, "shortest_distances_of_other_pairs_Å": {"Li–Li": 3.29, "Li–Sr": 3.94}, "lowest_mixture_of_other_formulas": [{"formula": "LiI", "space_group": "Fm-3m", "share_of_atoms": 0.5, "formation_energy_eV_per_atom": -1.365, "structure_is_from": "the Materials Project"}, {"formula": "SrTe", "space_group": "Fm-3m", "share_of_atoms": 0.5, "formation_energy_eV_per_atom": -2.04, "structure_is_from": "the Materials Project"}], "energy_above_that_mixture_meV_per_atom": 31}, "structure": {"cell": {"a": 4.671, "c": 44.066}, "sites": [["Li", "6c", 0, 0, 0.1881], ["Sr", "6c", 0, 0, 0.4134], ["Te", "6c", 0, 0, 0.1246], ["I", "6c", 0, 0, 0.295]], "relaxed_in": "r²SCAN+rVV10", "before_relaxation": {"source": "a calculated one from the Alexandria database", "space_group": "R-3m", "cell": {"a": 4.72, "c": 46.25}, "sites": [["Li", "6c", 0, 0, 0.1873], ["Sr", "6c", 0, 0, 0.417], ["Te", "6c", 0, 0, 0.1264], ["I", "6c", 0, 0, 0.2896]]}}, "notes_on_the_results": {"notes": ["Through its 4 Te, Li shares edges with 3 Li and 3 Sr, and corners with 6 Li (Li–Te–Li 110°) and 6 Sr. Through its 3 Te and 3 I, Sr shares edges with 3 Li and 6 Sr, and corners with 6 Li.", "The strongest bonds, judged by their lengths, form layers, and the shortest contact between those is I–I at 4.32 Å.", "The formation energy is relative to bcc Li, fcc Sr (ferromagnetic in r²SCAN+rVV10, unlike the real metal; the moments lower that metal by about 8 meV per Sr atom), trigonal Te and solid I₂.", "No moments survive from a start with parallel spins.", "The band gap is indirect, from Γ to the zone-boundary point k = (0, 0.5, 1). The least direct gap lies at the zone-boundary point k = (0, 0.5, 1). Here k is in the reciprocal axes of the conventional cell."]}, "run_times": {"relaxation_and_ground_state": ["The learned potential PET-MAD, first guess at the structure, which DFT may not use (8 atoms): 12 s on 4 vCPUs (AMD EPYC).", "Our DFT code, r²SCAN+rVV10 single point, 2 runs (8 atoms): 5 s (25 k-points) and 11 s (49 k-points, spin-polarised) on 4 vCPUs.", "Our DFT code, r²SCAN+rVV10 relaxation (8 atoms, 49 k-points, 6 steps): 17 s on 4 vCPUs (Intel Xeon).", "Our DFT code, r²SCAN+rVV10 relaxation (8 atoms, 128 k-points, 2 steps): 8 s on 16 vCPUs (AMD EPYC).", "Our DFT code, r²SCAN+rVV10 single point with band energies, 2 runs (8 atoms, 49 k-points): 7 s (bands at 13 k-points) and 11 s (bands at 35 k-points) on 4 vCPUs (AMD EPYC).", "Our DFT code, r²SCAN+rVV10+SOC single point with band energies, 2 runs (8 atoms, 25 k-points): 5 s (bands at 8 k-points) and 9 s (with a search for the band edges over many further k-points) on 16 vCPUs (AMD EPYC).", "Together these used 10 vCPU-minutes."]}}